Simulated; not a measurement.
{"property": "core-level binding energies and their shifts (XPS)", "surface": "hydroxylated monoclinic HfO₂(-111), with 2.3 terminal OH and 2.3 bridging OH per nm²", "species": "Si(nPr)(OMe)3 (trimethoxy(propyl)silane), adsorbed whole. 2 of its O are each bonded to 1 Hf of the surface; its Si is bonded to 1 O of the surface. It accepts 1 hydrogen bond.", "structure_from": "r²SCAN+rVV10 in our DFT code relaxed it, after a search with a learned potential. It's the lowest structure found in which the adsorbate stays whole, and its reactions, which may lead lower, weren't searched for. In that functional it lies at -2.32 eV from the clean slab and the free adsorbate.", "series": ["Core levels after adsorption of Si(nPr)(OMe)3 on hydroxylated crystalline oxides, changing the oxide", "Core levels after adsorption of Si(nPr)(OMe)3 on the metals, nitrides and oxides that meet in selective deposition, changing the surface"], "slab": "The slab was cut from the bulk crystal, with 3 trilayers, of which the lowest is held. Water was split on it, at places that were sought with the learned potential PET-MAD and ranked in r²SCAN+rVV10. Its back has the same ending, which is held too. Here its cell has 28 H, 81 O, 36 Hf, Si and 6 C in all, on 1.31 nm², which makes 0.76 of the added species per nm². A terminal OH can lean over to bridge two Hf at almost no change of energy, so an adsorbate can move it. On the like face of ZrO₂ every OH is bridging.", "definition": "A binding energy is the energy that takes one electron out of that atom's core shell, with the other electrons relaxed and the nuclei held, as in the main line of an X-ray photoelectron spectrum (XPS). It counts from the clean face's vacuum level, with the substrate's own lines held where they are on the clean face, as spectra are aligned in practice. A measured spectrum counts from the sample's Fermi level, and so lies several eV lower, so it's the distances between the lines here, the substrate's included, that compare with one. A shift is this line less the other, so that a positive one is a higher binding energy. Its initial-state part is the change in the depth of the shell's Kohn–Sham level without a hole, and its final-state part is the rest, which is negative where the hole is better screened. Satellites, multiplets and vibrations are left out.", "method": "Plane-wave PAW DFT in VASP 6.6.1, in r²SCAN, HSE06 and PBEsol, all on that one structure, with a cutoff of 450 eV, real-space projectors, Gaussian smearing of 0.05 eV, the Γ point, and the Coulomb kernel cut off across the vacuum. The PAW files are H, O, Hf_sv_GW, Si_GW and C. Each energy is the difference of two self-consistent total energies, with and without the hole (ΔSCF). The hole is spherical and has no spin, and the rest of the core is frozen. The runs have no spin. The electron leaves the slab. Our own classical correction turns the thin slab, with a hole in every cell, into a thick solid with one hole. It treats the hole as a charge in a layered dielectric (after Komsa and Pasquarello, Phys. Rev. Lett. 110, 095505, 2013), whose permittivity is the slab's own answer to a field in r²SCAN. With a hole the bands' fillings are held, with few or no empty bands, so VASP's warnings of too few bands and of their order are expected. The energy is minimised until a step gains under 3 meV, or for at most 16 steps (twice, if those still gain over 30), in PBEsol from the ground state's orbitals, and then in each other functional from the last one's. That aims at the state which grows out of the ground state, though where the hole pulls an empty level down, electrons can drift into it. Charges are Bader's, from critic2, and count the hole's own. They're only a rough guide to a shift, since a hole makes its atom's basin swell, and the border between two atoms of one element moves easily. So a species' gain of Bader electrons overstates what the hole draws from the slab, most of all where its atom is bonded to the surface. A bond here is a distance within about 0.4 Å of the sum of two covalent radii.", "scale": "The calculation gives only differences, so each functional is made to match one measured line of each element, which no shift depends on: Si 2p3/2 at 107.1 eV in SiH4 gas (our estimate from the 107.3 eV that Ozaki et al., 2016 give for Si 2p, which we take for the doublet's centre); O 1s at 539.9 eV in H2O gas (as given by Ozaki et al., 2016); C 1s at 290.84 eV in CH4 gas (as given by Wang and Chong, 2025); Hf 4f7/2 at 14.2 eV from the Fermi level in hafnium (as given by the X-Ray Data Booklet), with HSE06 made to match r²SCAN on HfCl4 gas instead. ", "known_errors": "Our lab check was on OH, water and small molecules on oxides, half of them on TiO₂. r²SCAN missed 14 measured shifts between two lines of one element in one sample by 0.30 eV on average, or 11% of their mean size (HSE06 by 0.31 eV and PBEsol by 0.29 eV), and by 1.1 at most, and had the right sign in 14 of the 14 of 0.2 eV or more. It missed 4 distances between lines of unlike elements by 0.34 eV on average, or 0.16% (HSE06 by 0.26 eV and PBEsol by 0.53 eV), and by 0.5 at most. That met our own marks. It had no case like this one, with such a species on this sort of substrate, so these values' errors may be larger. A transition metal's own line in a compound is less sure: r²SCAN missed 6 measured shifts of Ti, Cr, Fe and Co between gases by 0.45 eV on average, or 18% (HSE06 by 0.30 eV). The scale of Hf is set in a metallic crystal, and carries over to other materials less well. On such scales r²SCAN's binding energies of gases were off from measurements by -0.1 to +0.1 eV for Sn, -1.2 to -0.3 eV for Ti, -1.1 to -0.3 eV for Cr, +0.3 to +0.4 eV for Fe and +0.2 to +0.9 eV for Co (at most 0.3%), and no other element was tested. A distance between such a line and another element's has that error too, and shifts between like compounds should be surer. On the molecules by which we chose the PAW files, r²SCAN's shifts differed on average from those of all-electron PySCF, whose whole core relaxes, by 0.18 eV for Si (7%; 6 molecules; 0.11 eV in the final-state part alone), 0.03 eV for O (2%; 8 molecules; 0.05 eV in the final-state part alone), 0.05 eV for C (1%; 10 molecules; 0.03 eV in the final-state part alone) and 0.04 eV for Hf (2%; 3 molecules; 0.25 eV in the final-state part alone). In tests on a few insulators and semiconductors, a line moved by 0.03 eV on average and 0.16 at most with the holes twice as far apart, at the same coverage (21 holes, in PBEsol); by 0.03 eV on average and 0.10 at most with a thicker slab (9 holes, in PBEsol); by 0.01 eV on average and 0.08 at most with a finer k-mesh (15 holes, in PBEsol); by 0.03 eV on average and 0.13 at most with a cutoff of 600 eV and exact projectors (9 holes, in r²SCAN). Between our thin slabs of one compound, the distance of the substrate's own lines from each other varies by up to about 0.4 eV (0.7 in SrTiO₃). No shift of a surface species from a free molecule was checked against measurements, and such a one also has the error of the face's vacuum level. The lines are for this coverage, and include the field of the species in the other cells. In three PBEsol tests outside metals, a quarter of the coverage moved a line by 0.14 to 0.37 eV, or 14 to 27% of the species' change to the vacuum level. A line also depends on its structure: bonds 0.02 Å shorter moved one molecule's Hf 4f by 0.22 eV.", "substrate": {"about": "Its own lines are of a hole on one atom near the clean slab's middle, which is only 5 Å under its outermost atoms, moved by their initial-state shifts to the mean of that element's atoms there.", "binding_energy_eV": {"Hf 4f7/2": {"r²SCAN": 21.33, "HSE06": 21.31, "PBEsol": 20.97}, "O 1s": {"r²SCAN": 535.2, "HSE06": 535.2, "PBEsol": 535.35}}, "standard_deviation_of_those_atoms'_levels_in_r²SCAN_eV": {"Hf": 0.05, "O": 0.21}, "electronic_permittivity_in_the_slab's_middle_in_r²SCAN": 4.5, "change_of_the_vacuum_level_from_the_clean_face's_in_r²SCAN_eV": -0.54}, "lines": [{"line": "Si 2p3/2", "atom": "Si1", "which_is": "Si in Si(nPr)(OMe)3, bonded to 3 O and C, and to O of the surface", "atoms_like_it_with_itself": 1, "bond_lengths_ang": {"O": [1.68, 1.81, 1.85], "C": [1.89], "surface O": [1.73]}, "height_over_the_clean_face's_outermost_heavy_atom_ang": 0.7, "binding_energy_eV": {"r²SCAN": 107.08, "HSE06": 107.14, "PBEsol": 106.91}, "shifts": [{"from": "free Si(nPr)(OMe)3's Si bonded to 3 O and C", "eV": {"r²SCAN": -0.05, "HSE06": -0.03, "PBEsol": -0.12}, "initial-state_part_in_r²SCAN_eV": 1.34, "final-state_part_in_r²SCAN_eV": -1.39}], "in_r²SCAN": {"bader_charge_without_and_with_the_hole_e": [3.08, 2.8], "species'_gain_of_bader_electrons_with_the_hole": 0.31, "correction_for_the_hole's_images_already_included_eV": 2.7}}, {"line": "O 1s", "atom": "O2", "which_is": "O in Si(nPr)(OMe)3, bonded to C and Si, and to Hf of the surface", "atoms_like_it_with_itself": 2, "bond_lengths_ang": {"C": [1.43], "Si": [1.81], "surface Hf": [2.21]}, "height_over_the_clean_face's_outermost_heavy_atom_ang": 0.4, "binding_energy_eV": {"r²SCAN": 537.02, "HSE06": 536.99, "PBEsol": 537.1}, "shifts": [{"from": "the substrate's own line", "eV": {"r²SCAN": 1.82, "HSE06": 1.8, "PBEsol": 1.75}, "initial-state_part_in_r²SCAN_eV": 0.83, "final-state_part_in_r²SCAN_eV": 0.99}, {"from": "free Si(nPr)(OMe)3's O bonded to C and Si", "eV": {"r²SCAN": -0.78, "HSE06": -0.78, "PBEsol": -0.81}, "initial-state_part_in_r²SCAN_eV": 0.84, "final-state_part_in_r²SCAN_eV": -1.62}], "in_r²SCAN": {"bader_charge_without_and_with_the_hole_e": [-1.36, -0.8], "species'_gain_of_bader_electrons_with_the_hole": 0.18, "correction_for_the_hole's_images_already_included_eV": 2.66}}, {"line": "C 1s", "atom": "C3", "which_is": "C in Si(nPr)(OMe)3, bonded to 3 H and O", "atoms_like_it_with_itself": 3, "bond_lengths_ang": {"H": [1.09, 1.09, 1.09], "O": [1.43]}, "height_over_the_clean_face's_outermost_heavy_atom_ang": 1.5, "binding_energy_eV": {"r²SCAN": 291.28, "HSE06": 291.32, "PBEsol": 291.2}, "shifts": [{"from": "free Si(nPr)(OMe)3's C bonded to 3 H and O (the mean of 3 such atoms, at 292.16 eV in r²SCAN, which lie from 292.09 to 292.29)", "eV": {"r²SCAN": -0.88, "HSE06": -0.87, "PBEsol": -0.9}, "initial-state_part_in_r²SCAN_eV": 0.36, "final-state_part_in_r²SCAN_eV": -1.24}], "in_r²SCAN": {"bader_charge_without_and_with_the_hole_e": [0.42, -0.59], "species'_gain_of_bader_electrons_with_the_hole": 0.15, "range_of_the_like_atoms'_initial-state_shifts_from_this_one_eV": [-0.01, 0.24], "correction_for_the_hole's_images_already_included_eV": 2.76}}, {"line": "O 1s", "atom": "O4", "which_is": "O in Si(nPr)(OMe)3, bonded to C and Si", "atoms_like_it_with_itself": 1, "bond_lengths_ang": {"C": [1.42], "Si": [1.68]}, "hydrogen_bonds": ["accepted from O, 1.64 Å from the H"], "height_over_the_clean_face's_outermost_heavy_atom_ang": 1.8, "binding_energy_eV": {"r²SCAN": 537.23, "HSE06": 537.2, "PBEsol": 537.33}, "shifts": [{"from": "the substrate's own line", "eV": {"r²SCAN": 2.03, "HSE06": 2.0, "PBEsol": 1.99}, "initial-state_part_in_r²SCAN_eV": 0.61, "final-state_part_in_r²SCAN_eV": 1.42}, {"from": "free Si(nPr)(OMe)3's O bonded to C and Si", "eV": {"r²SCAN": -0.52, "HSE06": -0.52, "PBEsol": -0.52}, "initial-state_part_in_r²SCAN_eV": 0.67, "final-state_part_in_r²SCAN_eV": -1.19}], "in_r²SCAN": {"bader_charge_without_and_with_the_hole_e": [-1.38, -0.79], "species'_gain_of_bader_electrons_with_the_hole": 0.17, "correction_for_the_hole's_images_already_included_eV": 2.82}}, {"line": "C 1s", "atom": "C5", "which_is": "C in Si(nPr)(OMe)3, bonded to 2 H, C and Si", "atoms_like_it_with_itself": 1, "bond_lengths_ang": {"H": [1.09, 1.1], "C": [1.53], "Si": [1.89]}, "height_over_the_clean_face's_outermost_heavy_atom_ang": 1.8, "binding_energy_eV": {"r²SCAN": 288.88, "HSE06": 288.94, "PBEsol": 288.97}, "shifts": [{"from": "free Si(nPr)(OMe)3's C bonded to 2 H, C and Si", "eV": {"r²SCAN": -0.9, "HSE06": -0.89, "PBEsol": -0.92}, "initial-state_part_in_r²SCAN_eV": 0.25, "final-state_part_in_r²SCAN_eV": -1.15}], "in_r²SCAN": {"bader_charge_without_and_with_the_hole_e": [-0.64, -1.35], "species'_gain_of_bader_electrons_with_the_hole": 0.14, "correction_for_the_hole's_images_already_included_eV": 2.82}}, {"line": "C 1s", "atom": "C6", "which_is": "C in Si(nPr)(OMe)3, bonded to 2 H and 2 C", "atoms_like_it_with_itself": 1, "bond_lengths_ang": {"H": [1.09, 1.09], "C": [1.52, 1.53]}, "height_over_the_clean_face's_outermost_heavy_atom_ang": 1.5, "binding_energy_eV": {"r²SCAN": 289.33, "HSE06": 289.37, "PBEsol": 289.36}, "shifts": [{"from": "free Si(nPr)(OMe)3's C bonded to 2 H and 2 C", "eV": {"r²SCAN": -1.24, "HSE06": -1.23, "PBEsol": -1.28}, "initial-state_part_in_r²SCAN_eV": -0.11, "final-state_part_in_r²SCAN_eV": -1.13}], "in_r²SCAN": {"bader_charge_without_and_with_the_hole_e": [0.06, -1.08], "species'_gain_of_bader_electrons_with_the_hole": 0.11, "correction_for_the_hole's_images_already_included_eV": 2.81}}, {"line": "C 1s", "atom": "C7", "which_is": "C in Si(nPr)(OMe)3, bonded to 3 H and C", "atoms_like_it_with_itself": 1, "bond_lengths_ang": {"H": [1.09, 1.09, 1.09], "C": [1.52]}, "height_over_the_clean_face's_outermost_heavy_atom_ang": 2.7, "binding_energy_eV": {"r²SCAN": 289.8, "HSE06": 289.83, "PBEsol": 289.79}, "shifts": [{"from": "free Si(nPr)(OMe)3's C bonded to 3 H and C", "eV": {"r²SCAN": -0.62, "HSE06": -0.61, "PBEsol": -0.66}, "initial-state_part_in_r²SCAN_eV": 0.28, "final-state_part_in_r²SCAN_eV": -0.9}], "in_r²SCAN": {"bader_charge_without_and_with_the_hole_e": [-0.02, -1.09], "species'_gain_of_bader_electrons_with_the_hole": 0.09, "correction_for_the_hole's_images_already_included_eV": 2.97}}, {"line": "Hf 4f7/2", "atom": "Hf8", "which_is": "surface Hf bonded to 6 O, and to O of the species", "atoms_like_it_with_itself": 2, "bond_lengths_ang": {"O": [2.01, 2.1, 2.13, 2.16, 2.19, 2.3], "species O": [2.14]}, "height_over_the_clean_face's_outermost_heavy_atom_ang": -1.6, "binding_energy_eV": {"r²SCAN": 21.42, "HSE06": 21.41, "PBEsol": 21.05}, "shifts": [{"from": "the substrate's own line", "eV": {"r²SCAN": 0.09, "HSE06": 0.1, "PBEsol": 0.08}, "initial-state_part_in_r²SCAN_eV": -0.03, "final-state_part_in_r²SCAN_eV": 0.12}], "in_r²SCAN": {"bader_charge_without_and_with_the_hole_e": [2.66, 2.81], "range_of_the_like_atoms'_initial-state_shifts_from_this_one_eV": [0.0, 0.1], "correction_for_the_hole's_images_already_included_eV": 2.42}}, {"line": "O 1s", "atom": "O9", "which_is": "surface O bonded to 3 Hf, and to Si of the species", "atoms_like_it_with_itself": 1, "bond_lengths_ang": {"Hf": [2.24, 2.3, 2.52], "species Si": [1.73]}, "height_over_the_clean_face's_outermost_heavy_atom_ang": -1.0, "binding_energy_eV": {"r²SCAN": 535.95, "HSE06": 535.95, "PBEsol": 536.04}, "shifts": [{"from": "the substrate's own line", "eV": {"r²SCAN": 0.74, "HSE06": 0.75, "PBEsol": 0.69}, "initial-state_part_in_r²SCAN_eV": 0.33, "final-state_part_in_r²SCAN_eV": 0.41}], "in_r²SCAN": {"bader_charge_without_and_with_the_hole_e": [-1.49, -0.89], "correction_for_the_hole's_images_already_included_eV": 2.51}}], "agreement_of_the_functionals": {"shifts_whose_sign_they_agree_on": 9, "shifts_whose_sign_they_disagree_on": 0, "other_shifts_within_0.1_eV_of_zero_in_one_or_more": 2, "their_mean_span": "0.04 eV, or 5% of the shifts' mean size"}, "clean_face's_top_atoms'_binding_energies_in_r²SCAN_eV": ["O bonded to H and Hf, 0.0 Å deep: 535.96", "Hf bonded to 7 O, 1.9 Å deep: 21.28", "Hf bonded to 7 O, 2.2 Å deep: 21.59", "O bonded to H and 2 Hf, 0.6 Å deep: 536.22", "O bonded to 3 Hf, 1.3 Å deep: 534.75", "O bonded to 3 Hf, 1.2 Å deep: 535.15", "Hf bonded to 6 O, 1.9 Å deep: 21.52", "O bonded to 4 Hf, 2.8 Å deep: 535.51", "O bonded to 3 Hf, 2.0 Å deep: 534.75", "O bonded to 3 Hf, 1.7 Å deep: 535.11", "O bonded to 3 Hf, 3.2 Å deep: 535.19"], "structure": {"about": "In Å, with z along the outward normal. The atoms with lines are numbered, and the rest of the species and the slab's nearest atoms follow.", "cell_ang": [[11.87, 0.0, 0.0], [-4.945, 11.033, 0.0], [0.0, 0.0, 25.0]], "atoms": ["Si1 0.00 0.00 0.00", "O2 -0.04 -1.79 -0.29", "C3 0.00 2.79 0.80", "O4 -1.29 0.13 1.08", "C5 1.55 -0.01 1.09", "C6 2.77 -0.86 0.77", "C7 3.70 -1.01 1.97", "Hf8 0.47 2.12 -2.28", "O9 -0.36 0.05 -1.70", "H 4.59 -1.59 1.72", "H 4.03 -0.03 2.34", "H 3.20 -1.51 2.80", "H 3.33 -0.40 -0.04", "H 2.48 -1.85 0.42", "H 1.15 -0.34 2.06", "H 1.87 1.02 1.26", "C 0.14 -2.85 0.64", "H 0.46 -2.46 1.61", "H 0.92 -3.52 0.28", "H -0.80 -3.39 0.76", "C -1.79 -0.84 1.97", "H -2.61 -0.38 2.53", "H -2.18 -1.72 1.44", "H -1.03 -1.16 2.68", "O -0.12 1.83 -0.24", "H -0.24 2.32 1.75", "H 1.02 3.19 0.84", "H -0.69 3.61 0.60", "H -2.52 0.19 0.00", "O 1.71 3.65 -2.69", "O 1.38 1.00 -3.81", "O -1.32 1.99 -3.42", "O 2.28 1.30 -1.43", "O -0.63 3.99 -1.92", "Hf -0.04 -2.03 -2.48", "O 2.85 -3.94 -0.74", "H 2.02 -5.40 -0.97", "Hf -2.66 0.48 -2.64", "H 3.68 -3.98 -0.26", "O 5.00 0.20 -1.90", "O -3.11 0.01 -0.76", "H 2.77 2.03 -0.96", "O -1.32 -3.61 -1.89", "O -2.04 -1.44 -3.26", "H -3.66 -1.62 -0.96", "O 1.99 -1.40 -2.44", "O 3.44 3.60 -0.69", "O 1.06 -3.78 -2.61", "Hf 3.16 0.21 -2.97", "O 1.48 -6.15 -1.35", "Hf 0.61 5.48 -2.67", "Hf 3.05 -3.22 -2.66"]}, "run_times": ["the ground state of a slab in VASP, in PBEsol and then r²SCAN and then HSE06, with its answer to a field (152 atoms): 2,858 s on 16 vCPUs (AMD EPYC).", "a core hole of a slab in VASP, in PBEsol and then r²SCAN and then HSE06, 9 runs (152 atoms): 1,826 to 3,712 s each on 16 vCPUs (AMD EPYC, Intel Xeon)."]}